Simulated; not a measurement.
{"formula": "YbBiCl6", "space_group": "C2", "property": "one free layer's structure and bands, and the energy to peel it off the crystal", "method": {"name": "r²SCAN+rVV10, with HSE06 for the gap that is marked so", "program": "dft", "known_error": "Layers with moments or a Hubbard U are all but untested against measurement, and in our tests of r²SCAN+rVV10 on others its exfoliation energies lay within the wide scatter of measurements for three crystals and 35% under the one measurement for a fourth, the gaps of 11 monolayers were on average a fifth narrower than tunnelling spectra give on a substrate (which itself narrows them), and the ionisation energies of three dichalcogenides were within 0.15 eV of the usual values on a substrate, so that with the narrow gaps their affinities came out 0.4 to 0.6 eV too large, while wide-gap BN's ionisation energy was 1.5 eV too small. Those tests were all without HSE06."}, "notes": ["The gap is called direct or indirect in the zone of the layer's magnetic cell.", "Here k is in the reciprocal vectors of the layer's cell.", "The f electrons may fill other orbitals in each run in HSE06 or with spin–orbit coupling, which isn't checked, so those gaps are less sure.", "The layer's other figures leave out spin–orbit coupling.", "The free layer keeps the order of spins that it has within the crystal, and no other was tried.", "The shortest contact between the crystal's layers is Cl–Cl.", "The layer was relaxed with about 14 Å of vacuum between its images, keeping its symmetry, and wasn't tested for distortions or unstable vibrations. Its cell is converged to about 0.3% by its stress, with any steps made between relaxations in fixed cells.", "The space group and the ground state are the bulk crystal's, as are the sizes of the errors in the later notes, though their warnings about the method hold for the layer too.", "The remaining notes are on the crystal's structure and ground state.", "r²SCAN binds trivalent Yb too weakly, by about 0.6 eV for each Yb atom beyond its usual error, and divalent YbCl₂ by 0.4, in our tests against measurement. It also puts Yb's filled 4f levels too high, which narrows the gap of a compound of divalent Yb or closes it.", "Beside the open 4f shell of trivalent Ce, Eu or Yb, the gap in r²SCAN+rVV10 usually opens at the 4f levels, and was 4 to 8 times too narrow in our tests on five oxides.", "r²SCAN+rVV10 can choose the wrong magnetic order, or give one to a crystal that really has none."], "caution": "Some of these results are doubtful; see the notes after them.", "values": {"exfoliation_energy_meV_per_Å2": 9.9, "exfoliation_energy_meV_per_atom": 50, "layer_band_gap_eV": 0.43, "layer_gap_is_direct": null, "layer_least_direct_gap_eV": 0.44, "layer_least_direct_gap_at": "a point near k = (0.34, −0.28)", "layer_band_gap_hse06_eV": 2.99, "layer_band_gap_with_spin_orbit_eV": 0.42, "layer_ionisation_energy_eV": 7.99, "layer_electron_affinity_eV": 7.56, "layer_magnetic_order": "antiferromagnetic", "layer_thickness_between_outermost_nuclei_Å": 3.01, "layer_strain_when_freed_percent": {"least": 0.0, "greatest": 0.2}, "layer_spacing_in_the_crystal_Å": 5.9, "shortest_contact_between_layers_Å": 3.6}, "structure": {"free_layer": {"layer_group_in_its_standard_setting": "c211", "cell": {"a": 6.851, "b": 11.831, "gamma": 90.28}, "columns": ["element", "x", "y", "height_Å", "moment_within_its_sphere_μB"], "atoms": [["Yb", 0.0013, 0.9996, 0.0, 0.86], ["Yb", 0.5013, 0.4996, 0.0, -0.86], ["Bi", 0.0007, 0.3331, 0.0, 0.0], ["Bi", 0.5007, 0.8331, 0.0, 0.0], ["Cl", 0.1725, 0.8495, -1.503, 0.01], ["Cl", 0.6725, 0.3495, -1.503, -0.01], ["Cl", 0.1425, 0.1604, -1.502, 0.02], ["Cl", 0.6425, 0.6604, -1.502, -0.02], ["Cl", 0.188, 0.4926, -1.48, -0.01], ["Cl", 0.688, 0.9926, -1.48, 0.01], ["Cl", 0.3551, 0.6597, 1.48, -0.01], ["Cl", 0.8551, 0.1597, 1.48, 0.01], ["Cl", 0.3306, 0.3486, 1.501, -0.02], ["Cl", 0.8306, 0.8486, 1.501, 0.02], ["Cl", 0.312, 0.989, 1.503, 0.01], ["Cl", 0.812, 0.489, 1.503, -0.01]], "relaxed_in": "r²SCAN+rVV10"}, "bulk_crystal": {"cell": {"a": 6.807, "b": 11.877, "c": 6.325, "beta": 111.14}, "sites": [["Yb", "2a", 0, 0, 0], ["Bi", "2a", 0, 0.6685, 0], ["Cl", "4c", 0.226, 0.8402, 0.2565], ["Cl", "4c", 0.2336, 0.007, 0.7524], ["Cl", "4c", 0.2529, 0.656, 0.7522]], "relaxed_in": "r²SCAN+rVV10", "starting_structure": "a guess, made by putting other elements into another crystal's structure, and relaxing or resizing it with learned potentials"}}, "ground_state": {"method": "r²SCAN+rVV10", "program": "dft", "energy_above_hull_meV_per_atom": 14, "magnetic_order": "antiferromagnetic"}, "notes_on_the_results": {"notes": ["The layer's gap comes out indirect, with its valence top at a point near k = (0.31, −0.29) and its conduction bottom at k = (0.5, −0.5), but by under 0.1 eV, too little for the method to settle.", "In HSE06, by the DFT code, at the same positions and without spin–orbit coupling, the layer's gap is 2.99 eV. The crystal's gap in HSE06 is 2.87 eV.", "In the DFT code's r²SCAN+rVV10, the layer's gap is 0.42 eV with spin–orbit coupling and 0.43 eV without. The gaps alone don't show whether it has inverted the bands. The run with the coupling was started with the spins along the layer's normal.", "The cell given is the layer's magnetic one, with 2 times the area of its chemical cell."]}, "run_times": {"this_property": ["r²SCAN+rVV10 single point, 12 runs (16 atoms, spin-polarised): from 27 s (15 k-points, cell with vacuum) to 48 s (105 k-points) on 16 vCPUs (AMD EPYC), summing to 8.1 min.", "r²SCAN+rVV10 relaxation in a fixed cell, 5 runs (16 atoms, 15 k-points, spin-polarised, cell with vacuum): from 33 s to 41 s (both of those: 4 steps) on 16 vCPUs (AMD EPYC), summing to 3.2 min.", "r²SCAN+rVV10 single point with band energies, 7 runs (16 atoms, spin-polarised, cell with vacuum): from 48 s (12 k-points, bands at 15 k-points) to 2.9 min (15 k-points, bands at 102 k-points) on 16 vCPUs (AMD EPYC), summing to 14 min.", "HSE06 single point with band energies (16 atoms, 4 k-points, bands at 4 k-points, spin-polarised, cell with vacuum): 64 min on 32 vCPUs (Intel Xeon).", "HSE06 single point with band energies (16 atoms, 18 k-points, bands at 7 k-points, spin-polarised): 26 min on 16 vCPUs (AMD EPYC).", "r²SCAN+rVV10+SOC single point with band energies, 2 runs (16 atoms, 12 k-points, cell with vacuum): 72 s (with a search for the band edges over many further k-points) and 93 s (bands at 15 k-points) on 16 vCPUs (AMD EPYC).", "Together these used 48 vCPU-hours."]}}